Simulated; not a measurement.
{"material": "amorphous Ge₄₄Se₅₆", "family": "selector and phase-change alloys", "design": {"base": "Se", "second": "Ge", "second_percent": 44, "third": null, "third_percent": 0, "fourth": null, "fourth_percent": 0}, "nominal_atomic_percent": {"Ge": 44.0, "Se": 56.0}, "method": "One cell of this glass, which learned potentials quenched from the melt and DFT then relaxed. One cell's values scatter about the glass's. The melts were cooled under a load, which was chosen to bring six trial glasses near their measured densities. So fast a quench leaves more disorder than a real glass has, and the composition may really crystallise or unmix. VASP then calculated the cells in r²SCAN+rVV10 at one k-point, without spin. A learned potential proposes how the ions follow a strain or a field, and directions in which it slides are pinned. That can leave one cell's modulus a fifth too high. The moduli are Voigt's averages, an upper bound. Neighbours are counted within 0.4 Å of the sum of their covalent radii but not across four-membered rings, and their means are over the atoms. The mean bond length averages each kind of bond's median. The formation energy is from the elements' crystals and molecules, with no correction. The electrons' responses are plain r²SCAN's. The spectrum is of independent electrons on a finer mesh, with the empty bands raised by HSE06's shift. Tauc's line is fitted where α is 100,000 to 400,000 per cm. The index is at 1550 nm, from that spectrum alone. The index leaves out the defects' absorption, below the Tauc gap or under 0.25 eV in r²SCAN. A nearly gapless cell's index can be a fifth from the others'.", "check_against_measurements": {"summary": "Against measurements on chalcogenide films and glasses, this method's mean error, and its root-mean-square error in a change, were: density 3% low and 4% (32 cases, and 1 with no value); Young's modulus 14% low and 20% (32 cases); index 7% high and 11% (18 cases); dielectric constant κ 4% high and 24% (8 cases, and 2 with no value); Tauc gap 22% low and 29% (27 cases). Over amorphous materials of all sorts, they were 1% high and 2% for 50 bond lengths, and 1% high and 13% for 53 coordination numbers. Between like materials the Tauc gap did no better than predicting no change. There were too few cases to judge dielectric constant κ. No formation energy or thermal conductivity was compared.", "properties": {"density": {"bar": "met", "least_change_taken_as_resolved": "10%"}, "Young's modulus": {"bar": "missed, with an error in a change of 20%, against a bar of 13% and 44% for predicting no change", "least_change_taken_as_resolved": "22%"}, "refractive index": {"bar": "missed, with an error in a change of 11%, against a bar of 3.5% and 22% for predicting no change", "least_change_taken_as_resolved": "13%"}, "mean bond length": {"bar": "missed, with an error in a change of 2.7% among films, against a bar of 2% and 22% for predicting no change", "least_change_taken_as_resolved": "4%"}, "mean coordination number": {"bar": "missed, with an error in a change of 13% (15% among films), against a bar of 10% and 69% for predicting no change", "least_change_taken_as_resolved": "17%"}}, "failed": {"Tauc gap, between like materials": "an error in a change of 29%, against a bar of 9% and 24% for predicting no change"}}, "atoms_in_the_cell": {"Ge": 44, "Se": 56}, "density_g_per_cm3": 4.58, "youngs_modulus_gpa": 22.116, "mean_coordination": 2.88, "mean_bond_length_angstrom": 2.454, "formation_energy_ev_per_atom": -0.156, "bulk_modulus_gpa": 17.514, "shear_modulus_gpa": 8.575, "failures": [], "structure_from_the_learned_potential": {"cubic_cell_side_angstrom": 13.963, "positions_angstrom": {"Ge": [[6.873, 11.644, 11.334], [7.382, 10.099, 2.747], [0.911, 9.151, 5.886], [11.632, 13.046, 6.493], [1.905, 0.694, 10.621], [6.669, 3.584, 12.545], [11.021, 5.155, 1.127], [10.121, 2.793, 12.668], [3.337, 11.4, 11.129], [5.538, 6.769, 3.097], [2.443, 11.524, 7.839], [7.722, 1.731, 3.638], [2.8, 3.844, 9.749], [7.553, 0.397, 0.552], [5.793, 12.059, 3.276], [0.866, 3.206, 1.485], [13.276, 2.553, 6.867], [13.483, 9.858, 2.571], [7.198, 9.083, 5.097], [9.683, 11.161, 8.508], [4.059, 13.022, 1.701], [10.764, 9.912, 0.668], [6.888, 13.035, 7.136], [9.904, 11.218, 2.755], [12.794, 2.175, 13.052], [6.535, 3.593, 9.665], [5.178, 2.616, 6.669], [9.471, 5.378, 10.743], [2.336, 11.307, 0.809], [12.814, 13.591, 9.762], [3.515, 5.631, 0.34], [13.902, 5.986, 7.27], [8.621, 8.815, 8.341], [9.626, 8.829, 11.868], [3.141, 10.039, 2.845], [7.966, 4.389, 6.155], [10.113, 12.911, 12.344], [11.04, 3.165, 3.891], [12.628, 13.064, 3.973], [4.0, 7.928, 12.298], [4.375, 2.091, 0.741], [8.917, 6.031, 4.413], [1.757, 3.007, 7.493], [2.188, 8.108, 9.163]], "Se": [[3.969, 1.711, 10.26], [10.593, 3.375, 10.328], [6.284, 13.886, 4.813], [12.104, 11.413, 8.314], [7.586, 9.204, 10.688], [9.439, 8.182, 5.283], [0.142, 11.978, 1.798], [1.887, 12.928, 12.279], [1.646, 4.972, 6.015], [8.84, 12.85, 10.069], [8.667, 5.064, 12.99], [4.303, 7.504, 9.994], [13.122, 2.146, 4.452], [6.097, 3.539, 4.627], [11.323, 5.542, 3.805], [12.042, 4.547, 7.403], [13.261, 4.529, 13.863], [4.866, 12.208, 9.598], [1.091, 13.687, 8.55], [4.739, 4.525, 8.092], [12.922, 7.936, 6.331], [5.532, 6.403, 13.294], [7.053, 1.658, 7.774], [3.163, 1.473, 6.235], [2.926, 8.486, 6.938], [5.125, 0.024, 13.624], [6.277, 3.392, 1.078], [4.604, 10.203, 12.791], [7.701, 5.75, 9.275], [5.739, 7.127, 5.387], [4.986, 8.794, 1.903], [1.354, 8.459, 3.565], [1.439, 10.201, 10.087], [6.643, 9.907, 7.28], [10.985, 7.219, 10.776], [0.255, 1.016, 0.649], [0.147, 2.274, 10.845], [7.722, 6.24, 2.279], [11.853, 10.465, 4.223], [9.236, 12.323, 6.396], [3.578, 5.43, 2.703], [2.771, 3.469, 13.493], [10.538, 13.521, 2.71], [0.713, 11.446, 6.0], [12.584, 8.337, 1.042], [4.078, 11.131, 4.733], [8.313, 12.062, 13.835], [1.987, 7.212, 13.346], [9.46, 2.385, 5.508], [3.37, 1.202, 2.665], [10.399, 2.781, 1.647], [8.996, 8.385, 0.115], [11.62, 1.054, 7.998], [11.272, 10.607, 12.214], [8.034, 1.396, 12.26], [0.503, 6.502, 9.544]]}}, "structure_relaxed_by_dft": {"cubic_cell_side_angstrom": 14.03, "positions_angstrom": {"Ge": [[6.906, 11.938, 11.33], [7.471, 10.05, 2.629], [1.114, 9.231, 6.04], [11.815, 13.168, 6.478], [1.823, 0.678, 10.629], [6.22, 4.106, 12.641], [10.76, 4.717, 0.625], [10.31, 2.961, 12.742], [3.272, 11.376, 11.199], [5.605, 6.78, 3.162], [1.58, 11.415, 8.48], [7.721, 1.639, 3.755], [2.76, 3.871, 9.722], [7.593, 0.503, 0.436], [5.988, 12.077, 3.232], [0.739, 3.187, 1.428], [13.239, 2.623, 6.895], [13.774, 9.919, 2.666], [7.317, 9.158, 5.059], [10.007, 11.24, 8.577], [4.272, 12.97, 1.536], [10.989, 10.032, 0.701], [7.272, 12.837, 7.219], [10.118, 11.165, 2.928], [12.746, 2.152, 13.006], [6.535, 3.865, 9.536], [5.055, 2.663, 6.707], [9.427, 5.529, 10.621], [2.565, 11.189, 0.666], [12.744, 13.751, 9.774], [3.414, 5.621, 0.565], [13.982, 6.059, 7.29], [8.733, 8.977, 8.487], [9.792, 8.978, 11.911], [3.292, 10.057, 2.803], [7.783, 4.451, 6.055], [10.177, 13.179, 12.315], [10.964, 3.224, 3.921], [12.821, 13.216, 4.011], [3.632, 8.163, 12.612], [4.455, 2.07, 0.809], [8.952, 6.042, 4.431], [1.66, 3.066, 7.471], [2.293, 7.858, 9.542]], "Se": [[3.882, 1.663, 10.267], [10.751, 3.574, 10.46], [6.394, 13.775, 4.97], [12.402, 11.509, 8.22], [7.72, 9.455, 10.807], [9.498, 8.189, 5.376], [0.487, 11.966, 1.821], [1.723, 12.948, 12.225], [1.576, 5.012, 5.961], [9.399, 13.172, 9.894], [8.287, 5.538, 12.691], [4.254, 6.998, 10.436], [13.04, 2.171, 4.486], [5.952, 3.373, 4.565], [11.24, 5.563, 3.794], [12.08, 4.656, 7.441], [13.239, 4.42, 13.78], [4.018, 11.929, 9.075], [0.932, 13.886, 8.518], [4.607, 4.646, 8.025], [13.106, 8.073, 6.379], [5.449, 6.325, 13.634], [6.776, 1.764, 8.057], [3.04, 1.542, 6.184], [2.968, 8.573, 7.365], [5.157, 0.141, 13.545], [6.445, 3.241, 1.117], [5.026, 10.844, 12.687], [8.096, 5.672, 8.692], [5.765, 7.287, 5.445], [5.129, 8.761, 1.87], [1.549, 8.5, 3.691], [1.621, 9.526, 11.187], [6.794, 10.211, 7.229], [10.975, 7.384, 10.606], [0.012, 0.997, 0.593], [14.013, 2.209, 10.837], [7.776, 6.328, 2.319], [12.161, 10.576, 4.323], [9.548, 12.149, 6.295], [3.671, 5.395, 2.924], [2.824, 3.437, 13.68], [10.59, 13.515, 2.934], [1.117, 11.562, 5.986], [12.76, 8.441, 1.172], [4.167, 11.278, 4.633], [8.179, 12.109, 13.496], [1.7, 6.961, 13.849], [9.384, 2.493, 5.596], [3.429, 0.975, 2.616], [10.333, 2.536, 1.767], [9.333, 8.375, 0.086], [11.564, 1.135, 7.973], [11.436, 10.689, 12.308], [8.439, 1.469, 12.292], [0.446, 6.365, 9.604]]}}, "run_times": ["melt and quench on a learned NEP in LAMMPS, and an anneal on PET-MAD-S 1.6, 6 runs (100 atoms): 723 to 1,231 s each on 4 vCPUs (AMD EPYC, Intel Xeon).", "r²SCAN+rVV10 relaxation in VASP, 6 runs (100 atoms): 414 to 1,139 s each on 16 vCPUs (AMD EPYC, Intel Xeon).", "r²SCAN response to a field in VASP, 4 runs (100 atoms): 1,394 to 2,604 s each on 16 vCPUs (AMD EPYC, Intel Xeon).", "r²SCAN+rVV10 force constants in VASP, 4 runs (100 atoms): 352 to 466 s each on 16 vCPUs (Intel Xeon).", "r²SCAN+rVV10 elastic constants in VASP, 6 runs (100 atoms): 584 to 890 s each on 16 vCPUs (AMD EPYC, Intel Xeon).", "HSE06 levels in VASP, 4 runs (100 atoms): 144 to 190 s each on 16 vCPUs (AMD EPYC, Intel Xeon).", "r²SCAN optical spectrum in VASP, 4 runs (100 atoms): 378 to 600 s each on 16 vCPUs (AMD EPYC, Intel Xeon)."]}